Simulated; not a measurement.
{"formula": "ZrTa(PO4)3", "space_group": "R3c", "property": "lattice thermal conductivity", "of": {"temperature_K": 600}, "method": {"name": "the phonons' Boltzmann equation with three-phonon, four-phonon and isotope scattering, and wave-like tunnelling between branches, on forces from r²SCAN", "program": "The DFT code, phono3py 4.13 and FourPhonon 1.3, with our own scripts for the force constants", "known_error": "In our tests near 300 K, some in PBEsol, crystals that were too anharmonic for this method or had imaginary modes came out at 0.3 to 4 times the measured value."}, "notes": ["The crystal is taken as perfectly ordered, and any mixing of its elements on one kind of site, as in a solid solution, would usually lower the conductivity, and greatly if their masses differ widely.", "An element's sites are numbered in the order in which the structure lists them.", "Wavevectors q are in the reciprocal axes of the conventional cell.", "The values leave out spin–orbit coupling.", "The remaining notes are on the crystal's structure and ground state.", "In a wide-gap oxide of Ti, V, Nb, Ta, Mo or W, the gap in r²SCAN is typically 0 to 15% below the measured edge of absorption, by our tests.", "With spin–orbit coupling a gap in r²SCAN is usually too narrow, so it needn't be nearer the real one than the gap without."], "caution": "Some of these results are doubtful; see the notes after them.", "structure": {"cell": {"a": 8.803, "c": 22.515}, "sites": [["Zr", "6a", 0, 0, -0.0003], ["Ta", "6a", 0, 0, 0.2171], ["P", "18b", 0.0585, 0.3797, 0.2767], ["O", "18b", 0.0198, 0.1953, 0.5556], ["O", "18b", 0.047, 0.1998, 0.2671], ["O", "18b", 0.1411, 0.458, 0.6201], ["O", "18b", 0.1759, 0.466, 0.3317]], "relaxed_in": "r²SCAN", "starting_structure": "a guess, made by putting other elements into another crystal's structure, and relaxing or resizing it with learned potentials"}, "values": {"conductivity_W_per_m_K": null}, "ground_state": {"method": "r²SCAN", "program": "dft", "energy_above_hull_meV_per_atom": 0, "magnetic_order": "none"}, "notes_on_the_results": {"notes": ["The conductivity isn't settled, since the calculation gives its phonons a mean width of 14.8% of their frequencies, which is too wide for the method, whose limit is 8%. That width may be the method's error, since the crystal has stiff bonds, with phonons up to 1286 cm⁻¹, and where such bonds swing, as in a molecular ion, this method can overstate four-phonon scattering. Without four-phonon scattering, whose calculated rates are unsure once they are so high, the mean width would be 5.2%. The fitted force constants give no imaginary phonon.", "The solution itself came to 1.07 W/(m K), as a mean over directions. That and the figures below may be far off, and count as no values. In our tests, crystals that were too anharmonic mostly came out at 0.4 to 0.9 times their measured conductivities, but CuI at 4 times. The force constants were fitted to the forces in 48 randomly displaced supercells, with Born charges found by perturbation theory with r²SCAN.", "By direction, the solution came to 1.11 W/(m K) in the plane of a and b, and 1.01 along c.", "The heat capacity is 2.40 MJ/(m³ K). In displacements as large as classical thermal motion's, the cubic forces are 18% of the harmonic ones. The strongest bonds set that figure, which says little of a loosely held atom. Over all the modes, most of which carry little heat, the phonons' widths are on average 14.8% of their frequencies, and would be 5.2% without four-phonon scattering. Four-phonon collisions make 47% of the scattering of those that carry the heat.", "Half of the heat is carried by phonons below 113 cm⁻¹, and nine tenths below 386, in a spectrum that reaches 1286 and whose widest gap runs from 650 to 930. Half is carried by free paths of over 0.51 nm, in modes that hold 3.8% of the heat capacity. Half is carried by phonons that are faster than 2.0 km/s, and half by those that live longer than 0.32 ps. These medians follow whichever modes still carry the heat, so more scattering can raise them.", "By frequency, in steps of 100 cm⁻¹ from zero, the shares of the heat are 45, 28, 10, 9, 3 and 2%, with 3% above 600. By branch, counted from the lowest at each wavevector, the first 6 carry 22, 5, 2, 2, 8 and 4%, and the other 96 together 58%.", "These are the 8 modes with the largest shares of the heat on this mesh of 225 wavevectors, each with its number of equivalent wavevectors, its frequency, speed and lifetime, and their joint share: branch 1 at q = (0, 1/5, 1/3), ×6, 28 cm⁻¹, 4.0 km/s, 3.7 ps, 9.9%; branch 5 at q = (1/5, 0, 0), ×6, 65 cm⁻¹, 6.3 km/s, 0.58 ps, 4.9%; branch 1 at q = (1/5, 0, 0), ×6, 33 cm⁻¹, 3.5 km/s, 1.8 ps, 4.7%; branch 1 at q = (1/5, 0, 1/3), ×6, 33 cm⁻¹, 4.0 km/s, 0.92 ps, 2.5%; branch 6 at q = (0, 1/5, 1/3), ×6, 74 cm⁻¹, 5.3 km/s, 0.35 ps, 1.6%; branch 3 at q = (1/5, 1/5, 4/3), ×12, 65 cm⁻¹, 2.3 km/s, 0.77 ps, 0.9%; branch 5 at q = (1/5, 0, 1/3), ×6, 64 cm⁻¹, 3.6 km/s, 0.40 ps, 0.9%; branch 1 at q = (0, 1/5, 2/3), ×6, 27 cm⁻¹, 2.3 km/s, 1.2 ps, 0.8%. The modes nearest Γ also stand for the longer waves that the mesh misses, so their shares, and those of the lowest frequencies, depend on the mesh. The four-phonon rates are sampled at random, so the lifetime and share of a mode that is scattered mostly that way can be far off.", "It would be 42% higher without four-phonon scattering, the same with one isotope of each element, and the same by relaxation times. Tunnelling between modes gives 80% of it, or 0.86 W/(m K), which is left out of the shares of the heat above. Our own correction for the longest sound waves, which phono3py's mesh samples poorly, gives 2% of the conductivity. In grains of 100 nm, whose walls scatter every phonon, it is 1.07 W/(m K), or 100% as much. That includes 0.86 W/(m K) of tunnelling, which was calculated again with the walls' scattering added to the modes' widths. Of the heat in those grains, tunnelling aside, half is carried below 114 cm⁻¹ and nine tenths below 389, and the lowest three branches carry 27%. With tunnelling, the conductivity within such a grain is 1.10 W/(m K) along a, 1.10 along b and 1.01 along c. Tunnelling isn't calculated again for the mean values without four-phonon scattering and with one isotope of each element, but is held at 0.86 W/(m K).", "By the fitted force constants, the lowest optical mode at Γ is 49 cm⁻¹, with 87% of its kinetic energy on O (37% on O1 and 27% on O4); and the lowest mode of the waves that double the cell, at q = (1/2, 0, 1/2), is 34 cm⁻¹, with 67% of its kinetic energy on O (20% on O1 and 17% on O3) and 16% on P. Under 40 cm⁻¹ the fit can be off by tens of cm⁻¹, and can hide a weak instability. A mode can be low because its atoms are heavy, so these shares needn't show which atom is held most loosely.", "At 600 K its phonons are strongly damped. Heat then also shifts their frequencies, which is left out, and can change the value by a third or more. The widths and the four-phonon share may be too high, and the conductivity too low, since the crystal has stiff bonds, with phonons up to 1286 cm⁻¹, and where such bonds swing, as in a molecular ion, this method can overstate four-phonon scattering.", "A separate calculation of its harmonic spectrum, by frozen waves, found no imaginary mode at its own wavevectors."]}, "run_times": {"this_property": ["Drawing of randomly displaced supercells: 3 s on 4 vCPUs (AMD EPYC).", "r²SCAN single point, 52 runs: from 8 s (102 atoms, 2 k-points) to 41 s (170 atoms, 4 k-points) on 16 vCPUs (AMD EPYC), summing to 18 min.", "r²SCAN DFPT permittivity and Born charges with their ground state (34 atoms, 25 k-points, further k-points of its own for the field's response): 24 s on 16 vCPUs (AMD EPYC).", "phono3py and FourPhonon, phonon Boltzmann transport with three-phonon scattering and randomly sampled four-phonon processes, after a fit of force constants to given forces (34 atoms, 225 three-phonon q-points): 10 min on 16 vCPUs (AMD EPYC).", "Together these used 7.5 vCPU-hours."]}}